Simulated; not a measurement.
{"formula": "Na2CoCl4", "space_group": "Pnma", "property": "infrared spectrum", "method": {"name": "r²SCAN+U (U = 2.3 eV on Co), from the harmonic vibrations at Γ and the Born charges, with those charges from Berry phases, and with the electronic permittivity in HSE06", "program": "dft", "known_error": "In our tests of r²SCAN on 200 measured infrared and Raman lines of 41 crystals, half of the frequencies were within 1.6% and nine in ten within 7%, soft ones worst, but no intensity was compared with a measurement; none of those tests was on a magnet."}, "notes": ["In our tests HSE06's electronic permittivity was 5% below the measured one in MnO, and 7 to 25% below PBEsol+U's in four oxides.", "By symmetry, the optical modes are 11Ag + 7B1g + 11B2g + 7B3g, seen in Raman spectra alone; 13B1u + 9B2u + 13B3u, seen in infrared spectra alone; and 10Au, seen in neither.", "Only a few kinds of bond are examined in naming a mode's motion, so it may also stretch others.", "The lines are at their harmonic, transverse frequencies. Stability away from Γ wasn't calculated. Intensities are areas, averaged over directions and for a mole of the formula as it's written. A relative one has the largest as 100, and is null where symmetry forbids the line. Brackets give the direction of the field that is absorbed. Only the main shares of the kinetic energy are given.", "The remaining notes are on the crystal's structure and ground state.", "In our tests on five chlorides and bromides, the gap in r²SCAN with a U was up to 1.5 eV too narrow.", "r²SCAN+U can choose the wrong magnetic order, or give one to a crystal that really has none."], "caution": "Some of these results are doubtful; see the notes after them.", "values": {"infrared_active_lines": 35, "strongest_line_cm-1": 291, "its_intensity_km_per_mol": 114, "total_intensity_km_per_mol": 816, "highest_polar_longitudinal_frequency_cm-1": 343, "lines": [{"frequency_cm-1": 34, "symmetry": "Au", "relative_intensity": null, "raman_active": false, "kinetic_energy": "Cl 59%, Co 23%, Na 19%", "motion": "shifts CoCl₄ groups"}, {"frequency_cm-1": 43, "symmetry": "B3u (∥ a)", "relative_intensity": 0, "raman_active": false, "kinetic_energy": "Cl 56%, Co 29%, Na 15%", "motion": "shifts CoCl₄ groups"}, {"frequency_cm-1": 47, "symmetry": "B3g", "relative_intensity": null, "raman_active": true, "kinetic_energy": "Cl 53%, Co 24%, Na 23%"}, {"frequency_cm-1": 49, "symmetry": "Au", "relative_intensity": null, "raman_active": false, "kinetic_energy": "Cl 65%, Na 27%"}, {"frequency_cm-1": 53, "symmetry": "Ag", "relative_intensity": null, "raman_active": true, "kinetic_energy": "Cl 59%, Co 25%, Na 16%", "motion": "shifts CoCl₄ groups"}, {"frequency_cm-1": 55, "symmetry": "B2u (∥ b)", "relative_intensity": 0, "raman_active": false, "kinetic_energy": "Cl 67%, Na 31%", "motion": "turns CoCl₄ groups"}, {"frequency_cm-1": 60, "symmetry": "B2g", "relative_intensity": null, "raman_active": true, "kinetic_energy": "Cl 51%, Co 45%", "motion": "shifts CoCl₄ groups"}, {"frequency_cm-1": 61, "symmetry": "Ag", "relative_intensity": null, "raman_active": true, "kinetic_energy": "Cl 50%, Co 42%", "motion": "shifts CoCl₄ groups"}, {"frequency_cm-1": 61, "symmetry": "B1u (∥ c)", "relative_intensity": 0, "raman_active": false, "kinetic_energy": "Cl 55%, Co 37%", "motion": "shifts CoCl₄ groups"}, {"frequency_cm-1": 65, "symmetry": "B1g", "relative_intensity": null, "raman_active": true, "kinetic_energy": "Cl 49%, Co 49%", "motion": "shifts CoCl₄ groups"}, {"frequency_cm-1": 72, "symmetry": "B2g", "relative_intensity": null, "raman_active": true, "kinetic_energy": "Cl 57%, Co 36%", "motion": "shifts CoCl₄ groups"}, {"frequency_cm-1": 79, "symmetry": "B3g", "relative_intensity": null, "raman_active": true, "kinetic_energy": "Cl 77%, Co 20%", "motion": "turns CoCl₄ groups"}, {"frequency_cm-1": 81, "symmetry": "Au", "relative_intensity": null, "raman_active": false, "kinetic_energy": "Cl 52%, Na 38%"}, {"frequency_cm-1": 82, "symmetry": "B2u (∥ b)", "relative_intensity": 3, "raman_active": false, "kinetic_energy": "Cl 59%, Na 41%", "motion": "turns CoCl₄ groups"}, {"frequency_cm-1": 83, "symmetry": "B1u (∥ c)", "relative_intensity": 0, "raman_active": false, "kinetic_energy": "Cl 65%, Na 35%", "motion": "turns CoCl₄ groups"}, {"frequency_cm-1": 88, "symmetry": "B2u (∥ b)", "relative_intensity": 3, "raman_active": false, "kinetic_energy": "Cl 51%, Na 41%"}, {"frequency_cm-1": 88, "symmetry": "B1g", "relative_intensity": null, "raman_active": true, "kinetic_energy": "Cl 97%", "motion": "turns CoCl₄ groups"}, {"frequency_cm-1": 94, "symmetry": "B3u (∥ a)", "relative_intensity": 2, "raman_active": false, "kinetic_energy": "Cl 45%, Na 32%, Co 23%"}, {"frequency_cm-1": 95, "symmetry": "B1u (∥ c)", "relative_intensity": 0, "raman_active": false, "kinetic_energy": "Cl 51%, Na 37%", "motion": "bends CoCl₄ groups"}, {"frequency_cm-1": 97, "symmetry": "Ag", "relative_intensity": null, "raman_active": true, "kinetic_energy": "Cl 78%, Na 16%", "motion": "bends CoCl₄ groups"}, {"frequency_cm-1": 100, "symmetry": "B3g", "relative_intensity": null, "raman_active": true, "kinetic_energy": "Cl 80%, Na 16%", "motion": "turns CoCl₄ groups"}, {"frequency_cm-1": 102, "symmetry": "B3u (∥ a)", "relative_intensity": 0, "raman_active": false, "kinetic_energy": "Cl 64%, Na 30%"}, {"frequency_cm-1": 102, "symmetry": "B2g", "relative_intensity": null, "raman_active": true, "kinetic_energy": "Cl 83%", "motion": "turns CoCl₄ groups"}, {"frequency_cm-1": 106, "symmetry": "Au", "relative_intensity": null, "raman_active": false, "kinetic_energy": "Cl 58%, Na 35%"}, {"frequency_cm-1": 106, "symmetry": "Ag", "relative_intensity": null, "raman_active": true, "kinetic_energy": "Cl 80%", "motion": "turns CoCl₄ groups"}, {"frequency_cm-1": 106, "symmetry": "B1g", "relative_intensity": null, "raman_active": true, "kinetic_energy": "Cl 98%", "motion": "turns CoCl₄ groups"}, {"frequency_cm-1": 107, "symmetry": "B1u (∥ c)", "relative_intensity": 0, "raman_active": false, "kinetic_energy": "Na 45%, Cl 42%"}, {"frequency_cm-1": 110, "symmetry": "B3g", "relative_intensity": null, "raman_active": true, "kinetic_energy": "Cl 90%", "motion": "bends CoCl₄ groups"}, {"frequency_cm-1": 110, "symmetry": "Au", "relative_intensity": null, "raman_active": false, "kinetic_energy": "Cl 86%"}, {"frequency_cm-1": 115, "symmetry": "B2u (∥ b)", "relative_intensity": 3, "raman_active": false, "kinetic_energy": "Cl 67%, Co 21%", "motion": "bends CoCl₄ groups"}, {"frequency_cm-1": 118, "symmetry": "B1g", "relative_intensity": null, "raman_active": true, "kinetic_energy": "Cl 81%, Na 18%", "motion": "bends CoCl₄ groups"}, {"frequency_cm-1": 120, "symmetry": "B2g", "relative_intensity": null, "raman_active": true, "kinetic_energy": "Cl 86%", "motion": "bends CoCl₄ groups"}, {"frequency_cm-1": 125, "symmetry": "B3u (∥ a)", "relative_intensity": 0, "raman_active": false, "kinetic_energy": "Cl 55%, Na 31%"}, {"frequency_cm-1": 127, "symmetry": "Ag", "relative_intensity": null, "raman_active": true, "kinetic_energy": "Cl 45%, Na 44%"}, {"frequency_cm-1": 128, "symmetry": "B2g", "relative_intensity": null, "raman_active": true, "kinetic_energy": "Cl 70%, Na 20%", "motion": "bends CoCl₄ groups"}, {"frequency_cm-1": 135, "symmetry": "B1u (∥ c)", "relative_intensity": 8, "raman_active": false, "kinetic_energy": "Cl 57%, Na 29%", "motion": "bends CoCl₄ groups"}, {"frequency_cm-1": 138, "symmetry": "B1g", "relative_intensity": null, "raman_active": true, "kinetic_energy": "Cl 67%, Na 32%"}, {"frequency_cm-1": 142, "symmetry": "B3u (∥ a)", "relative_intensity": 30, "raman_active": false, "kinetic_energy": "Cl 69%, Na 25%", "motion": "bends CoCl₄ groups"}, {"frequency_cm-1": 148, "symmetry": "B2u (∥ b)", "relative_intensity": 1, "raman_active": false, "kinetic_energy": "Na 71%, Cl 27%"}, {"frequency_cm-1": 151, "symmetry": "Ag", "relative_intensity": null, "raman_active": true, "kinetic_energy": "Cl 73%, Na 18%", "motion": "bends CoCl₄ groups"}, {"frequency_cm-1": 153, "symmetry": "Au", "relative_intensity": null, "raman_active": false, "kinetic_energy": "Na 56%, Cl 43%"}, {"frequency_cm-1": 155, "symmetry": "B3g", "relative_intensity": null, "raman_active": true, "kinetic_energy": "Cl 91%", "motion": "bends CoCl₄ groups"}, {"frequency_cm-1": 159, "symmetry": "B2g", "relative_intensity": null, "raman_active": true, "kinetic_energy": "Na 67%, Cl 32%"}, {"frequency_cm-1": 162, "symmetry": "Au", "relative_intensity": null, "raman_active": false, "kinetic_energy": "Na 81%, Cl 17%"}, {"frequency_cm-1": 162, "symmetry": "B1u (∥ c)", "relative_intensity": 52, "raman_active": false, "kinetic_energy": "Na 77%, Cl 21%"}, {"frequency_cm-1": 163, "symmetry": "B3u (∥ a)", "relative_intensity": 4, "raman_active": false, "kinetic_energy": "Na 57%, Cl 42%"}, {"frequency_cm-1": 164, "symmetry": "B3g", "relative_intensity": null, "raman_active": true, "kinetic_energy": "Cl 49%, Na 48%"}, {"frequency_cm-1": 165, "symmetry": "B2u (∥ b)", "relative_intensity": 54, "raman_active": false, "kinetic_energy": "Na 52%, Cl 46%"}, {"frequency_cm-1": 166, "symmetry": "Ag", "relative_intensity": null, "raman_active": true, "kinetic_energy": "Na 51%, Cl 44%"}, {"frequency_cm-1": 167, "symmetry": "Au", "relative_intensity": null, "raman_active": false, "kinetic_energy": "Na 60%, Cl 40%"}, {"frequency_cm-1": 167, "symmetry": "B2u (∥ b)", "relative_intensity": 18, "raman_active": false, "kinetic_energy": "Na 58%, Cl 42%"}, {"frequency_cm-1": 168, "symmetry": "B3u (∥ a)", "relative_intensity": 44, "raman_active": false, "kinetic_energy": "Na 85%"}, {"frequency_cm-1": 169, "symmetry": "B1g", "relative_intensity": null, "raman_active": true, "kinetic_energy": "Cl 51%, Na 44%"}, {"frequency_cm-1": 171, "symmetry": "B2g", "relative_intensity": null, "raman_active": true, "kinetic_energy": "Cl 73%, Co 15%", "motion": "bends CoCl₄ groups"}, {"frequency_cm-1": 171, "symmetry": "B1u (∥ c)", "relative_intensity": 36, "raman_active": false, "kinetic_energy": "Cl 50%, Na 43%"}, {"frequency_cm-1": 172, "symmetry": "B3u (∥ a)", "relative_intensity": 41, "raman_active": false, "kinetic_energy": "Na 62%, Cl 37%"}, {"frequency_cm-1": 176, "symmetry": "B1u (∥ c)", "relative_intensity": 8, "raman_active": false, "kinetic_energy": "Na 55%, Cl 38%"}, {"frequency_cm-1": 183, "symmetry": "B1u (∥ c)", "relative_intensity": 33, "raman_active": false, "kinetic_energy": "Na 58%, Cl 39%"}, {"frequency_cm-1": 185, "symmetry": "Ag", "relative_intensity": null, "raman_active": true, "kinetic_energy": "Cl 54%, Na 35%", "motion": "bends CoCl₄ groups"}, {"frequency_cm-1": 186, "symmetry": "B3u (∥ a)", "relative_intensity": 7, "raman_active": false, "kinetic_energy": "Na 57%, Cl 31%"}, {"frequency_cm-1": 192, "symmetry": "Au", "relative_intensity": null, "raman_active": false, "kinetic_energy": "Na 75%, Cl 24%"}, {"frequency_cm-1": 192, "symmetry": "B2u (∥ b)", "relative_intensity": 51, "raman_active": false, "kinetic_energy": "Na 74%, Cl 25%"}, {"frequency_cm-1": 201, "symmetry": "B2g", "relative_intensity": null, "raman_active": true, "kinetic_energy": "Na 61%, Cl 35%"}, {"frequency_cm-1": 207, "symmetry": "B3u (∥ a)", "relative_intensity": 6, "raman_active": false, "kinetic_energy": "Na 80%, Cl 18%"}, {"frequency_cm-1": 210, "symmetry": "B1u (∥ c)", "relative_intensity": 24, "raman_active": false, "kinetic_energy": "Na 85%"}, {"frequency_cm-1": 274, "symmetry": "Ag", "relative_intensity": null, "raman_active": true, "kinetic_energy": "Cl 99%", "motion": "stretches Co–Cl symmetrically"}, {"frequency_cm-1": 275, "symmetry": "B3u (∥ a)", "relative_intensity": 1, "raman_active": false, "kinetic_energy": "Cl 97%", "motion": "stretches Co–Cl symmetrically"}, {"frequency_cm-1": 275, "symmetry": "B1u (∥ c)", "relative_intensity": 6, "raman_active": false, "kinetic_energy": "Cl 96%", "motion": "stretches Co–Cl symmetrically"}, {"frequency_cm-1": 277, "symmetry": "B2g", "relative_intensity": null, "raman_active": true, "kinetic_energy": "Cl 96%", "motion": "stretches Co–Cl symmetrically"}, {"frequency_cm-1": 288, "symmetry": "Ag", "relative_intensity": null, "raman_active": true, "kinetic_energy": "Cl 60%, Co 40%", "motion": "stretches Co–Cl antisymmetrically"}, {"frequency_cm-1": 291, "symmetry": "B2g", "relative_intensity": null, "raman_active": true, "kinetic_energy": "Cl 59%, Co 41%", "motion": "stretches Co–Cl antisymmetrically"}, {"frequency_cm-1": 291, "symmetry": "B2u (∥ b)", "relative_intensity": 100, "raman_active": false, "kinetic_energy": "Cl 59%, Co 40%", "motion": "stretches Co–Cl antisymmetrically"}, {"frequency_cm-1": 291, "symmetry": "B3g", "relative_intensity": null, "raman_active": true, "kinetic_energy": "Cl 59%, Co 41%", "motion": "stretches Co–Cl antisymmetrically"}, {"frequency_cm-1": 297, "symmetry": "B3u (∥ a)", "relative_intensity": 82, "raman_active": false, "kinetic_energy": "Cl 59%, Co 38%", "motion": "stretches Co–Cl antisymmetrically"}, {"frequency_cm-1": 299, "symmetry": "B1g", "relative_intensity": null, "raman_active": true, "kinetic_energy": "Cl 57%, Co 42%", "motion": "stretches Co–Cl antisymmetrically"}, {"frequency_cm-1": 300, "symmetry": "Au", "relative_intensity": null, "raman_active": false, "kinetic_energy": "Cl 57%, Co 40%", "motion": "stretches Co–Cl antisymmetrically"}, {"frequency_cm-1": 316, "symmetry": "Ag", "relative_intensity": null, "raman_active": true, "kinetic_energy": "Cl 58%, Co 42%", "motion": "stretches Co–Cl antisymmetrically"}, {"frequency_cm-1": 317, "symmetry": "B1u (∥ c)", "relative_intensity": 86, "raman_active": false, "kinetic_energy": "Cl 57%, Co 42%", "motion": "stretches Co–Cl antisymmetrically"}, {"frequency_cm-1": 319, "symmetry": "B2g", "relative_intensity": null, "raman_active": true, "kinetic_energy": "Cl 58%, Co 41%", "motion": "stretches Co–Cl antisymmetrically"}, {"frequency_cm-1": 319, "symmetry": "B1u (∥ c)", "relative_intensity": 12, "raman_active": false, "kinetic_energy": "Cl 57%, Co 39%", "motion": "stretches Co–Cl antisymmetrically"}, {"frequency_cm-1": 320, "symmetry": "B3u (∥ a)", "relative_intensity": 0, "raman_active": false, "kinetic_energy": "Cl 56%, Co 44%", "motion": "stretches Co–Cl antisymmetrically"}]}, "structure": {"cell": {"a": 13.681, "b": 8.031, "c": 6.403}, "sites": [["Na", "4a", 0, 0, 0], ["Na", "4c", 0.2308, 0.25, 0.4912], ["Co", "4c", 0.4089, 0.25, 0.9102], ["Cl", "4c", 0.0631, 0.25, 0.7321], ["Cl", "4c", 0.4089, 0.25, 0.2646], ["Cl", "8d", 0.1658, 0.5247, 0.2598]], "relaxed_in": "r²SCAN+U (U = 2.3 eV on Co)", "starting_structure": "a calculated one from the Materials Project"}, "ground_state": {"method": "r²SCAN+U", "program": "dft", "energy_above_hull_meV_per_atom": 6, "magnetic_order": "antiferromagnetic", "kind_of_order_is_decided_in_this_method": false}, "notes_on_the_results": {"notes": ["The second strongest line, at 317 cm⁻¹, is 86% as strong as the strongest, so a small error could make them change places.", "The Born charges, as means over directions and each element's atoms, are 1.11 for Na, 1.70 for Co and −0.98 for Cl. A line's dipole needn't follow from the mean Born charges, since their principal values run from −1.56 to −0.71 for Cl.", "The remaining notes are on the crystal's structure and ground state.", "The magnetic order is undecided, since the lowest states are too close to rank with confidence.", "The gap depends on the order: in r²SCAN+U and on the same k-points, another state, with a net moment of 3.0 μB per formula unit, has a gap that is 0.11 eV narrower."]}, "run_times": {"this_property": ["r²SCAN+U finite-difference Γ-point phonons with their ground state (28 atoms, 18 k-points, spin-polarised): 16 min on 16 vCPUs (AMD EPYC).", "r²SCAN+U single point with Berry-phase polarisation, 26 runs (28 atoms, 24 k-points, spin-polarised): 22 to 44 s each on 16 vCPUs (AMD EPYC), summing to 13 min.", "HSE06 single point (28 atoms, 4 k-points, spin-polarised): 5.6 min on 16 vCPUs (AMD EPYC).", "HSE06 DFPT permittivity and Born charges with their ground state (28 atoms, 4 k-points, spin-polarised): 24 min on 32 vCPUs (AMD EPYC).", "Together these used 22 vCPU-hours."]}}